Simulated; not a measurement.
{"formula": "Ba3Ga3N5", "space_group": "C2/c", "property": "effective masses", "method": {"name": "r²SCAN without spin–orbit coupling or phonons, as the bare bands' conductivity masses, averaged over each edge's carriers at 300 K", "program": "The DFT code and BoltzTraP2 26.3.1", "known_error": "In our tests against HSE06 with spin–orbit coupling, r²SCAN's mean masses were 8% off for the electrons of 12 semiconductors and 13% off for the holes of nine, which were mostly too light."}, "notes": ["A carrier's mass is the harmonic mean over directions.", "The distance to the next band is the least at one k-point, among the states within 0.1 eV of the edge.", "A density-of-states mass gives the effective density of states at 300 K, and can lie under the conductivity mass where a band isn't parabolic.", "Coordinates of k are in the reciprocal axes of the conventional cell.", "The remaining notes are on the crystal's structure and ground state.", "The gap in r²SCAN is typically 20 to 30% too narrow, by our tests."], "caution": "The crystal's structure or ground state is in some doubt; see the notes after the results.", "values": {"electron_mass_mₑ": 0.35, "electron_masses_by_direction_mₑ": {"along b": 0.33, "at 3° from a": 0.34, "at 3° from the normal to the ab plane": 0.41}, "electron_density_of_states_mass_mₑ": 0.34, "effective_density_of_conduction_states_at_300_K_per_cm3": 5e+18, "conduction_bottom_at": "Γ", "distance_to_the_next_conduction_band_eV": 0.37, "hole_mass_mₑ": 2.7, "hole_masses_by_direction_mₑ": {"at 8° from the normal to the ab plane": 2.1, "along b": 2.2, "at 8° from a": 6.2}, "hole_density_of_states_mass_mₑ": 2.5, "effective_density_of_valence_states_at_300_K_per_cm3": 9.7e+19, "valence_top_at": "zone-boundary point k = (1, 0, 0)", "distance_to_the_next_valence_band_eV": 0.0}, "structure": {"cell": {"a": 16.783, "b": 8.334, "c": 11.65, "beta": 109.8}, "sites": [["Ba", "4e", 0, 0.1554, 0.25], ["Ba", "4e", 0, 0.6617, 0.25], ["Ba", "8f", 0.189, 0.4098, 0.3842], ["Ba", "8f", 0.206, 0.1248, 0.8374], ["Ga", "8f", 0.0793, 0.0675, 0.9983], ["Ga", "8f", 0.0796, 0.4356, 0.0568], ["Ga", "8f", 0.0977, 0.2449, 0.5496], ["N", "8f", 0.0302, 0.3987, 0.421], ["N", "8f", 0.0446, 0.0743, 0.617], ["N", "8f", 0.137, 0.2682, 0.0032], ["N", "8f", 0.1514, 0.1032, 0.4612], ["N", "8f", 0.1564, 0.4078, 0.6734]], "relaxed_in": "r²SCAN", "starting_structure": "a measured one from the Crystallography Open Database"}, "ground_state": {"method": "r²SCAN", "program": "dft", "energy_above_hull_meV_per_atom": 8, "magnetic_order": "none"}, "notes_on_the_results": {"notes": ["The remaining notes are on the crystal's structure and ground state.", "Learned potentials relaxed some other structures of this formula and put them higher, and DFT didn't calculate them, so one may still be lower."]}, "run_times": {"this_property": ["r²SCAN single point with band energies, 6 runs (44 atoms, 15 k-points): from 23 s (bands at 23 k-points) to 14 min (bands at 259 k-points) on 16 vCPUs, summing to 24 min.", "BoltzTraP2, band interpolation and Boltzmann transport (44 atoms, 12 bands, 453 irreducible k-points): 9 s on 4 vCPUs (Intel Xeon).", "Together these used 6.3 vCPU-hours."]}}